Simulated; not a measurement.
{"formula": "Fe(NO3)3·5H2O", "space_group": "P-1", "property": "magnetic ordering temperature, exchange couplings and magnons", "method": {"name": "r²SCAN+U+rVV10 (U = 2.5 eV on Fe) fit to collinear orders' energies, with a classical Monte Carlo", "program": "The DFT code and UppASD 6.0.2", "known_error": "On oxides and fluorides with a U it was mostly too low, and came within a quarter of the measured ordering temperature for 7 of 9 in our first test but only 1 of 11 in a second, where it gave 0.1 to 2 times the measured one, and it was far too high for a ferromagnetic iodide."}, "notes": ["These values belong to the calculated collinear order, which may well not be the real one, and another order would have others.", "The couplings are from the energies of collinear orders, with the relaxed crystal held. 23 runs were made, in cells of up to 112 atoms. The k-meshes have 12 to 24 points.", "The model leaves out anisotropy, which can hold a collinear order against a small gain.", "The Curie–Weiss temperature is much rougher than an ordering temperature, and can have the wrong sign where couplings compete.", "A coupling's neighbours are the number of such pairs that an atom of its first site has, on average.", "With the same couplings, quantum spins S would have mean-field and Curie–Weiss temperatures (S + 1)/S times as large as these classical ones.", "With a U the couplings and magnons may still be too strong. Classical spins order too low, which can hide that in the temperature.", "The remaining notes are on the crystal's structure and ground state.", "In our tests on oxides, the gap in r²SCAN with a U missed measured ones by 0.5 eV on average, and was about as often too wide as too narrow.", "r²SCAN+U+rVV10 can choose the wrong magnetic order, or give one to a crystal that really has none."], "caution": "Some of these results are doubtful; see the notes after them.", "structure": {"cell": {"a": 6.742, "b": 7.021, "c": 11.399, "alpha": 84.97, "beta": 81.54, "gamma": 70.1}, "sites": [["Fe", "2i", 0.2306, 0.2737, 0.2443], ["N", "2i", 0.1397, 0.345, 0.7244], ["N", "2i", 0.2366, 0.7786, 0.0383], ["N", "2i", 0.2847, 0.7174, 0.4645], ["H", "2i", 0.0312, 0.0225, 0.228], ["H", "2i", 0.0244, 0.311, 0.0543], ["H", "2i", 0.0827, 0.8654, 0.6481], ["H", "2i", 0.2591, 0.3267, 0.0077], ["H", "2i", 0.2738, 0.0883, 0.4579], ["H", "2i", 0.2824, 0.3166, 0.461], ["H", "2i", 0.4259, 0.5349, 0.2644], ["H", "2i", 0.447, 0.9351, 0.1433], ["H", "2i", 0.4322, 0.6118, 0.8433], ["H", "2i", 0.4289, 0.0511, 0.7492], ["O", "2i", -0.0078, 0.8592, 0.7254], ["O", "2i", 0.0369, 0.541, 0.3101], ["O", "2i", 0.0768, 0.8588, 0.1088], ["O", "2i", 0.1658, 0.3011, 0.0756], ["O", "2i", 0.215, 0.3976, 0.8023], ["O", "2i", 0.2199, 0.6804, 0.9543], ["O", "2i", 0.2264, 0.1815, 0.6742], ["O", "2i", 0.223, 0.879, 0.5225], ["O", "2i", 0.2647, 0.5607, 0.5156], ["O", "2i", 0.3058, 0.2026, 0.4111], ["O", "2i", 0.3632, 0.7251, 0.3592], ["O", "2i", 0.4143, 0.79, 0.0471], ["O", "2i", 0.4321, 0.431, 0.2094], ["O", "2i", 0.475, 0.0296, 0.1931]], "relaxed_in": "r²SCAN+U+rVV10 (U = 2.5 eV on Fe)", "starting_structure": "a measured one from the Crystallography Open Database"}, "values": {"curie_temperature_K": null, "mean_field_temperature_K": null, "curie_weiss_temperature_K": -1.4, "model_keeps_the_order": false, "magnon_bandwidth_meV": null, "mean_spins_with_what_they_induce_μB": {"Fe": 5.0}, "chief_couplings": [{"pair": "Fe–Fe", "distance_Å": 6.7, "neighbours": 1, "J_meV": 0.0}, {"pair": "Fe–Fe", "distance_Å": 6.74, "neighbours": 2, "J_meV": -0.02}, {"pair": "Fe–Fe", "distance_Å": 6.79, "neighbours": 1, "J_meV": -0.02}, {"pair": "Fe–Fe", "distance_Å": 6.88, "neighbours": 1, "J_meV": -0.02}, {"pair": "Fe–Fe", "distance_Å": 7.02, "neighbours": 2, "J_meV": 0.0}, {"pair": "Fe–Fe", "distance_Å": 7.4, "neighbours": 1, "J_meV": -0.01}, {"pair": "Fe–Fe", "distance_Å": 7.57, "neighbours": 1, "J_meV": -0.01}, {"pair": "Fe–Fe", "distance_Å": 7.91, "neighbours": 2, "J_meV": -0.13}, {"pair": "Fe–Fe", "distance_Å": 8.51, "neighbours": 1, "J_meV": -0.01}, {"pair": "Fe–Fe", "distance_Å": 8.64, "neighbours": 1, "J_meV": 0.0}]}, "ground_state": {"method": "r²SCAN+U+rVV10", "program": "dft", "energy_above_hull_meV_per_atom": 0, "magnetic_order": "ferromagnetic", "kind_of_order_is_decided_in_this_method": false}, "notes_on_the_results": {"notes": ["They are fitted to E = −Σ J e·e over pairs of unit vectors, so a positive J favours parallel spins. There are 11 couplings, out to 8.6 Å, which take in those of longer bonds. Of the couplings, 1 is too small to tell from none, and taken as none. The fit misses the energies by 0.00 meV per spin, where those energies span 0.34 meV per spin. One of the orders lies 0.34 meV per spin below the calculated order.", "All of one atom's couplings add up to: Fe −0.36 meV.", "Cooled in UppASD, the model ends in another collinear order, 0.34 meV per spin below this order. In that state the Fe–Fe pairs at 6.74 Å that are parallel in this order have a mean cosine of −1.00, and the Fe–Fe pairs at 7.91 Å that are parallel in this order have a mean cosine of −1.00.", "In a classical Monte Carlo (UppASD) the cooled state orders at 0.57 K, against 1.2 K in mean field. Since that state isn't the collinear order that was calculated, neither of its temperatures is given as a value. In one direction the order has next to no stiffness, so the Monte Carlo's figure depends much on the shape of the sample that was simulated, and isn't given as a value.", "The remaining notes are on the crystal's structure and ground state.", "The magnetic order is undecided, since the lowest states are too close to rank with confidence."]}, "run_times": {"this_property": ["r²SCAN+U+rVV10 single point, 23 runs (spin-polarised): from 15 s to 61 s (both of those: 112 atoms, 12 k-points) on 16 vCPUs, summing to 13 min.", "UppASD, classical Heisenberg Monte Carlo temperature scan with the model's ground state (2 spins and 13 couplings per cell, supercells of some thousands of spins): 19 s on 16 vCPUs (Intel Xeon).", "Together these used 3.6 vCPU-hours."]}}